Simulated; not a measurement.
{"formula": "Ba2MgAu3Ge4", "space_group": "P-4m2", "property": "Bader charges", "method": {"name": "r²SCAN, with Bader's analysis of the density", "program": "our DFT code", "known_error": "In our tests on over 100 crystals, our DFT code's and VASP's mean charges of an element differed by 0.01 e in the median, and by about 0.3 e at most, in perchlorates, where our DFT code's match a calculation with all the electrons."}, "notes": ["Sites are numbered by element in the order of the structure's list, and are given only where an element's atoms differ by 0.05 e or more.", "A Bader charge is not an oxidation state: in a salt it's usually smaller, and in an alloy it also counts how the atoms share the space.", "Our own script averages the atoms' charges, and gives any maximum of the density on a bond between two like atoms of a non-metal or metalloid to those atoms.", "Electrons between the atoms, as in an electride, count as an atom's unless the density has a maximum there.", "The values leave out spin–orbit coupling."], "structure": {"cell": {"a": 4.578, "c": 11.008}, "sites": [["Ba", "2g", 0, 0.5, 0.2554], ["Mg", "1a", 0, 0, 0], ["Au", "1b", 0.5, 0.5, 0], ["Au", "2g", 0, 0.5, 0.6219], ["Ge", "1c", 0.5, 0.5, 0.5], ["Ge", "1d", 0, 0, 0.5], ["Ge", "2g", 0, 0.5, 0.8627]], "relaxed_in": "r²SCAN", "starting_structure": "a calculated one from the Alexandria database"}, "values": {"mean_charges_e": {"Ba": 1.29, "Mg": 1.52, "Au": -0.91, "Ge": -0.34}, "charges_of_unlike_sites_e": {"Au1": -0.96, "Au2": -0.89, "Ge1": 0.15, "Ge2": 0.15, "Ge3": -0.83}, "mean_basin_volumes_Å3": {"Ba": 25.6, "Mg": 7.2, "Au": 26.5, "Ge": 23.2}}, "ground_state": {"method": "r²SCAN", "program": "our DFT code", "energy_above_hull_meV_per_atom": 44, "magnetic_order": "none"}, "run_times": {"this_property": ["Our DFT code, r²SCAN single point with Bader charges (10 atoms, 384 k-points): 42 s on 4 vCPUs (AMD EPYC)."]}}